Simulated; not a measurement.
{"formula": "VSn2", "space_group": "I4/mcm", "property": "magnetic ground state among collinear orders", "method": {"name": "r²SCAN", "program": "dft", "known_error": "On metals of V to Ni other than oxides and halides in our tests, it told rightly whether a magnet has a net moment or is an antiferromagnet in 82 of 96, made strong magnets' net moments 14% too large on average, and gave moments to 13 of 22 that have no magnetic order. Its competing phases and elements may have used any of our builds. Put on one zero, their energies agreed within 0.13 meV per atom in nine of ten, but about one magnetic run in fifty ended in another state."}, "notes": ["The moments are spins alone, and a site's is that within a sphere whose radius is about 0.4 of its atom's shortest bond.", "The values with spin–orbit coupling rest on a further run, with no atom moved and the spins started along c. All the others leave it out.", "r²SCAN puts grey tin, the reference for Sn, about 0.1 eV per atom too far below white tin, the metal (against the real difference in Mehl et al., arXiv:2010.07168). So a metal's formation energy can be about 0.1 eV too high for each Sn atom, as our fit to measured intermetallics also finds, with a wide scatter. That changes its energy above the hull only where elemental Sn is a competing phase.", "Plain r²SCAN's moments in the antiferromagnetic metals that we tested were about right where the measured ones are large, but 1 to 2 μB too high where those are about 2 μB or less. Plain r²SCAN also gives moments, small or large, to many metals that have no magnetic order.", "r²SCAN's large moments on V made several metals' volumes over 5% too large in our tests."], "caution": "Some of these results are doubtful; see the notes after them.", "structure": {"cell": {"a": 6.774, "c": 5.473}, "sites": [["V", "4a", 0, 0, 0.25], ["Sn", "8h", 0.1624, 0.6624, 0]], "relaxed_in": "r²SCAN", "starting_structure": "a calculated one from the Alexandria database"}, "values": {"magnetic_order": "antiferromagnetic", "kind_of_order_is_decided_in_this_method": true, "net_moment_μB_per_formula_unit": 0.0, "site_moments_μB": {"V": [2.07, -2.07]}, "with_spin_orbit": {"sizes_of_spin_moments_μB": {"V": 2.08}}, "without_it_on_the_same_k_points": {"sizes_of_spin_moments_μB": {"V": 2.08}}, "list_of_orders": [{"order": "the ground state's order (spins opposed in all of the V–V pairs at 2.74 Å and none at 4.79 Å)", "energy_meV_per_magnetic_atom": -256}, {"order": "spins opposed in all of the V–V pairs at 2.74 Å and all at 4.79 Å (1.4 μB on V)", "energy_meV_per_magnetic_atom": -65}, {"order": "spins opposed in half of the V–V pairs at 2.74 Å and half at 4.79 Å (1.3 μB on V)", "energy_meV_per_magnetic_atom": -24}, {"order": "spins opposed in none of the V–V pairs at 2.74 Å and all at 4.79 Å (0.8 μB on V)", "energy_meV_per_magnetic_atom": -8.2}, {"order": "parallel spins (0.8 μB on V)", "energy_meV_per_magnetic_atom": 0}]}, "ground_state": {"method": "r²SCAN", "program": "dft", "energy_above_hull_meV_per_atom": 4}, "notes_on_the_results": {"notes": ["By their coarse meshes of k-points, the list's energies can be several meV off.", "Spins are opposed in all of the V–V pairs at 2.74 Å. The spins form alternating (001) layers, 2.7 Å apart.", "This is the lowest state found from 17 collinear starts. The list's distances and energies, per V, are from rougher runs with fewer k-points, on one structure close to the final one. With the two compared states relaxed and with the full k-points, this state lies 220 meV per V below parallel spins. The list leaves out further states, from +4.3 up."]}}